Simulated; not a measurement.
{"material": "amorphous Sb₂₇Ge₂₃Te₂₆Se₂₄", "family": "selector and phase-change alloys", "design": {"base": "Te", "second": "Sb", "second_percent": 27, "third": "Se", "third_percent": 24, "fourth": "Ge", "fourth_percent": 23}, "nominal_atomic_percent": {"Ge": 23.0, "Sb": 27.0, "Se": 24.0, "Te": 26.0}, "method": "One cell of this glass, which learned potentials quenched from the melt and DFT then relaxed. One cell's values scatter about the glass's. The melts were cooled under a load, which was chosen to bring six trial glasses near their measured densities. So fast a quench leaves more disorder than a real glass has, and the composition may really crystallise or unmix. VASP then calculated the cells in r²SCAN+rVV10 at one k-point, without spin. A cell counts as relaxed if no force is over 0.15 eV/Å. A learned potential proposes how the ions follow a strain or a field, and directions in which it slides are pinned. That can leave one cell's modulus a fifth too high. The moduli are Voigt's averages, an upper bound. Neighbours are counted within 0.4 Å of the sum of their covalent radii but not across four-membered rings, and their means are over the atoms. The mean bond length averages each kind of bond's median. The formation energy is from the elements' crystals and molecules, whose runs had their own cutoff and k-meshes, with no correction. The electrons' responses are plain r²SCAN's. The spectrum is of independent electrons on a finer mesh, with the empty bands raised by HSE06's shift. Tauc's line is fitted where α is 100,000 to 400,000 per cm. The index is at 1550 nm, from that spectrum alone. The index leaves out the defects' absorption, below the Tauc gap or under 0.25 eV in r²SCAN. A nearly gapless cell's index can be a fifth from the others'.", "check_against_measurements": {"summary": "Against measurements on chalcogenide films and glasses, this method's mean error, and its root-mean-square error in a change, were: density 3% low and 4% (32 cases, and 1 with no value); Young's modulus 14% low and 20% (32 cases); index 7% high and 11% (18 cases); dielectric constant κ 4% high and 24% (8 cases, and 2 with no value); Tauc gap 22% low and 29% (27 cases). Over amorphous materials of all sorts, they were 1% high and 2% for 50 bond lengths, and 1% high and 13% for 53 coordination numbers. Between like materials the Tauc gap did no better than predicting no change. There were too few cases to judge dielectric constant κ. No formation energy or thermal conductivity was compared.", "properties": {"density": {"bar": "met", "least_change_taken_as_resolved": "10%"}, "Young's modulus": {"bar": "missed, with an error in a change of 20%, against a bar of 13% and 44% for predicting no change", "least_change_taken_as_resolved": "22%"}, "refractive index": {"bar": "missed, with an error in a change of 11%, against a bar of 3.5% and 22% for predicting no change", "least_change_taken_as_resolved": "13%"}, "mean bond length": {"bar": "missed, with an error in a change of 2.7% among films, against a bar of 2% and 22% for predicting no change", "least_change_taken_as_resolved": "4%"}, "mean coordination number": {"bar": "missed, with an error in a change of 13% (15% among films), against a bar of 10% and 69% for predicting no change", "least_change_taken_as_resolved": "17%"}}, "failed": {"Tauc gap, between like materials": "an error in a change of 29%, against a bar of 9% and 24% for predicting no change"}}, "atoms_in_the_cell": {"Ge": 24, "Sb": 28, "Se": 25, "Te": 27}, "density_g_per_cm3": 5.47, "youngs_modulus_gpa": 25.097, "mean_coordination": 2.827, "mean_bond_length_angstrom": 2.714, "formation_energy_ev_per_atom": -0.034, "bulk_modulus_gpa": 19.507, "shear_modulus_gpa": 9.761, "failures": [], "structure_from_the_learned_potential": {"cubic_cell_side_angstrom": 14.637, "positions_angstrom": {"Ge": [[6.441, 10.013, 7.17], [4.246, 13.608, 8.131], [10.322, 9.195, 11.906], [9.633, 8.03, 7.889], [5.576, 14.615, 0.226], [5.825, 3.188, 5.938], [9.138, 8.123, 3.553], [10.343, 6.932, 13.072], [10.353, 1.472, 12.765], [0.303, 7.986, 12.787], [13.358, 7.497, 9.303], [13.375, 2.53, 7.341], [11.37, 8.367, 1.941], [3.562, 7.586, 4.173], [7.271, 11.302, 10.316], [14.347, 13.152, 8.334], [3.574, 10.572, 1.984], [5.878, 8.595, 4.6], [1.255, 5.161, 1.992], [9.405, 0.508, 1.235], [14.501, 1.022, 14.552], [3.86, 2.077, 2.942], [0.239, 9.002, 2.396], [3.681, 13.072, 14.125]], "Sb": [[0.375, 12.289, 4.034], [1.325, 14.547, 10.509], [12.117, 13.077, 11.786], [11.902, 12.136, 1.625], [11.423, 7.19, 5.995], [4.52, 4.093, 14.468], [11.76, 10.976, 9.851], [1.612, 6.438, 8.903], [7.843, 2.413, 3.017], [2.59, 2.914, 7.568], [4.384, 7.656, 13.087], [7.855, 11.31, 2.523], [9.674, 3.308, 6.595], [8.083, 0.456, 11.752], [12.585, 0.369, 9.715], [8.541, 5.029, 12.391], [6.372, 7.668, 10.922], [3.274, 5.151, 12.017], [13.086, 4.637, 14.207], [2.724, 13.369, 5.988], [4.116, 5.419, 7.667], [2.995, 12.166, 10.0], [11.648, 2.792, 10.898], [0.626, 6.573, 6.008], [0.773, 1.607, 3.853], [10.239, 14.486, 8.163], [7.75, 6.26, 4.987], [3.578, 1.35, 11.746]], "Se": [[8.667, 10.261, 8.337], [5.076, 11.079, 0.244], [2.839, 5.381, 4.844], [11.489, 0.275, 14.528], [1.905, 8.779, 5.413], [7.907, 9.711, 12.201], [0.693, 0.258, 6.856], [0.948, 5.747, 14.158], [10.628, 7.465, 9.982], [1.66, 12.019, 1.733], [13.628, 14.343, 3.293], [12.385, 6.004, 12.13], [13.985, 2.654, 12.69], [6.276, 2.182, 14.023], [7.694, 1.52, 5.5], [14.28, 3.481, 5.285], [10.463, 6.464, 0.764], [13.302, 8.622, 7.027], [14.427, 3.003, 1.859], [7.869, 6.445, 7.59], [6.967, 8.559, 2.325], [4.003, 1.602, 5.387], [11.338, 1.356, 6.085], [9.226, 13.014, 10.629], [2.38, 9.299, 12.526]], "Te": [[5.746, 0.099, 2.818], [9.828, 3.433, 14.356], [9.888, 10.377, 0.63], [13.518, 9.407, 0.049], [11.957, 4.957, 7.763], [5.028, 13.466, 11.766], [9.064, 10.38, 4.909], [14.24, 9.808, 10.405], [5.579, 4.223, 3.298], [2.912, 8.022, 1.617], [6.813, 5.964, 14.393], [2.587, 1.502, 14.442], [13.799, 6.59, 3.055], [7.925, 13.464, 14.321], [8.96, 2.379, 9.515], [9.896, 4.49, 3.921], [0.247, 13.162, 12.679], [6.567, 12.771, 7.378], [4.74, 11.032, 4.274], [12.051, 12.223, 7.178], [4.823, 1.466, 8.775], [12.752, 10.531, 3.828], [0.73, 3.88, 9.614], [4.792, 9.286, 9.261], [5.424, 4.75, 10.18], [9.942, 13.483, 3.266], [1.502, 11.233, 7.52]]}}, "structure_relaxed_by_dft": {"cubic_cell_side_angstrom": 14.751, "positions_angstrom": {"Ge": [[6.702, 9.96, 7.039], [4.367, 13.43, 7.969], [10.319, 9.429, 12.099], [9.753, 7.924, 8.167], [5.602, 14.722, 0.205], [6.274, 3.433, 5.687], [9.301, 8.072, 3.926], [10.213, 7.192, 13.37], [10.182, 1.674, 12.816], [0.394, 7.994, 13.05], [13.461, 7.595, 9.529], [13.649, 2.311, 7.274], [11.548, 8.445, 1.994], [3.637, 7.542, 4.562], [7.28, 11.564, 10.203], [14.308, 13.422, 8.315], [3.619, 10.71, 2.221], [6.099, 8.147, 5.14], [1.358, 5.522, 2.112], [9.303, 0.454, 1.299], [14.45, 1.188, 14.638], [4.003, 2.45, 3.073], [0.312, 9.162, 2.57], [3.859, 12.957, 14.292]], "Sb": [[0.424, 12.586, 3.855], [1.381, 14.507, 10.391], [12.163, 13.384, 11.883], [11.929, 12.318, 1.586], [11.53, 7.336, 6.179], [3.878, 3.53, 14.602], [11.824, 11.187, 10.032], [1.72, 6.169, 8.958], [8.19, 2.74, 2.405], [2.833, 2.645, 7.505], [4.348, 7.278, 12.583], [7.99, 11.406, 2.798], [10.019, 3.41, 5.956], [8.011, 0.575, 11.62], [12.675, 0.659, 9.888], [8.221, 5.51, 12.566], [6.625, 7.862, 10.679], [2.888, 4.694, 11.966], [13.006, 4.778, 14.591], [2.888, 13.39, 5.713], [4.204, 5.203, 7.84], [2.921, 12.041, 9.793], [11.473, 3.056, 10.932], [0.605, 6.452, 6.162], [0.9, 1.704, 3.791], [10.368, 0.002, 8.235], [7.881, 6.13, 5.507], [3.736, 0.93, 11.634]], "Se": [[8.768, 10.126, 8.416], [5.27, 11.154, 0.581], [2.759, 5.328, 4.973], [11.325, 0.671, 14.727], [1.998, 8.688, 5.84], [7.799, 9.845, 12.128], [0.329, 0.308, 6.66], [0.777, 5.801, 14.382], [10.851, 7.621, 10.26], [1.715, 12.051, 1.595], [13.898, 14.595, 2.885], [12.298, 6.215, 12.574], [13.799, 2.908, 12.907], [6.025, 2.204, 13.982], [8.058, 1.728, 4.929], [14.39, 3.485, 5.222], [10.217, 6.69, 0.939], [13.355, 8.772, 7.31], [0.296, 3.126, 1.707], [8.043, 6.284, 8.124], [6.995, 8.627, 2.908], [4.406, 1.694, 5.428], [11.582, 1.262, 6.12], [9.2, 13.167, 10.647], [2.696, 9.096, 13.457]], "Te": [[5.758, 0.368, 2.758], [9.552, 3.733, 14.336], [9.903, 10.466, 0.79], [13.671, 9.416, 0.194], [12.176, 5.041, 7.642], [5.045, 13.079, 11.786], [9.366, 10.517, 5.079], [14.3, 10.005, 10.583], [5.719, 4.635, 3.28], [3.189, 8.039, 1.976], [6.332, 6.425, 14.508], [2.413, 1.085, 14.292], [13.915, 6.738, 3.194], [7.95, 13.629, 14.394], [8.876, 2.593, 9.62], [10.705, 3.933, 3.281], [0.171, 13.408, 12.701], [6.755, 12.684, 7.147], [4.597, 11.303, 4.582], [11.934, 12.421, 7.337], [4.956, 1.142, 8.816], [12.913, 10.809, 3.815], [0.918, 3.59, 9.789], [4.894, 9.225, 8.956], [5.294, 4.488, 10.43], [10.078, 13.671, 3.308], [1.298, 11.577, 7.31]]}}, "run_times": ["melt and quench on a learned NEP in LAMMPS, and an anneal on PET-MAD-S 1.6, 6 runs (96 to 104 atoms): 1,090 to 1,253 s each on 4 vCPUs (AMD EPYC).", "r²SCAN+rVV10 relaxation in VASP, 6 runs (96 to 104 atoms): 453 to 3,054 s each on 16 vCPUs (AMD EPYC).", "r²SCAN response to a field in VASP, with no result, 2 runs: 3,677 to 15,307 s each on 16 vCPUs (AMD EPYC, Intel Xeon).", "r²SCAN+rVV10 elastic constants in VASP, 6 runs (96 to 104 atoms): 642 to 1,250 s each on 16 vCPUs (AMD EPYC, Intel Xeon).", "HSE06 levels in VASP, 4 runs (96 to 104 atoms): 164 to 304 s each on 16 vCPUs (AMD EPYC, Intel Xeon).", "r²SCAN optical spectrum in VASP, 4 runs (96 to 104 atoms): 529 to 835 s each on 16 vCPUs (AMD EPYC, Intel Xeon).", "r²SCAN response to a field in VASP, 2 runs (96 to 104 atoms): 4,219 to 6,132 s each on 16 vCPUs (AMD EPYC).", "r²SCAN+rVV10 force constants in VASP (104 atoms): 442 s on 16 vCPUs (Intel Xeon)."]}